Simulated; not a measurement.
{"formula": "CrFe2Rh5", "space_group": "Pbam", "property": "electric field gradients and quadrupole couplings", "method": {"name": "r²SCAN", "program": "dft", "known_error": "In our tests on 74 crystals, none a known magnet or with a U, 83 quadrupole couplings lay typically 10% from the measured ones, but small ones can be far off, and in four salts with nearly degenerate d orbitals Fe's Mössbauer splittings were mostly 1.6 to 3 times too large."}, "notes": ["The gradients are for atoms at rest. Vzz is the tensor's principal value of largest size. A coupling is the size of eQVzz/h, for the isotope's tabulated quadrupole moment Q (Stone, IAEA, INDC(NDS)-0833, 2021). A site's number counts its element's sites in the structure's order.", "The gradients are those of the magnetic state, whose order, uneven filling of the orbitals or slight distortion can give a site a gradient or an asymmetry that the structure's symmetry forbids. Where it makes a site's atoms differ, the largest is given. An NQR line leaves out the hyperfine field of that order, which would split it.", "The remaining notes are on the crystal's structure and ground state.", "r²SCAN puts the magnetic metals Cr, Fe and Co too low in energy beside many of their compounds, so one that has been made can seem unstable, most of all where that element is among its competing phases.", "r²SCAN can give a metal moments that are too large, or that the real one lacks, and can choose the wrong order."], "caution": "Some of these results are doubtful; see the notes after them.", "structure": {"cell": {"a": 5.3, "b": 10.593, "c": 3.829}, "sites": [["Cr", "2a", 0, 0, 0], ["Fe", "4h", 0.2326, 0.3717, 0.5], ["Rh", "2c", 0, 0.5, 0], ["Rh", "4g", 0.0189, 0.7538, 0], ["Rh", "4h", 0.2317, 0.1207, 0.5]], "relaxed_in": "r²SCAN", "starting_structure": "a calculated one from the Alexandria database"}, "values": {"sites": {"Cr": {"Vzz_1e21_V_per_m2": 0.82, "asymmetry": 0.36, "Vzz_axis": "at 58° to its shortest bond (to Rh)", "isotope": "53Cr", "quadrupole_coupling_size_MHz": 2.98, "highest_NQR_line_MHz": 1.52}, "Fe": {"Vzz_1e21_V_per_m2": -0.97, "asymmetry": 0.43}, "Rh1": {"Vzz_1e21_V_per_m2": 2.78, "asymmetry": 0.67}, "Rh2": {"Vzz_1e21_V_per_m2": 0.79, "asymmetry": 0.41}, "Rh3": {"Vzz_1e21_V_per_m2": 1.52, "asymmetry": 0.78}}}, "ground_state": {"method": "r²SCAN", "program": "dft", "energy_above_hull_meV_per_atom": 55, "magnetic_order": "ferrimagnetic"}, "notes_on_the_results": {"notes": ["By Löwdin's projections, Cr's d orbitals hold 4.92 electrons, and dxy + dx²−y² − (dxz + dyz)/2 − dz² is +0.01, with z along the axis of Vzz. These counts move charge from anions to cations, so they compare only between sites with like neighbours, and to about 0.03 electron. A positive imbalance makes Vzz more positive, but uneven p orbitals, which aren't counted, often outweigh it.", "At Fe, Rh1, Rh2 and Rh3, a coarser mesh of k-points may change the gradient by up to a quarter, or by 0.04 × 10²¹ V/m² where it is small."]}, "run_times": {"this_property": ["r²SCAN single point with electric field gradients, 2 runs (16 atoms, spin-polarised): 53 s (420 k-points) and 1.7 min (864 k-points) on 16 vCPUs (AMD EPYC).", "r²SCAN single point (16 atoms, 420 k-points, spin-polarised): 68 s on 16 vCPUs (AMD EPYC).", "Together these used 60 vCPU-minutes."]}}